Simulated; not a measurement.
{"material": "amorphous SiO₂/largely crystalline HfO₂ with an oxide layer of 75% Ce and 25% Ta", "family": "dipole layers between amorphous silica and largely crystalline hafnia", "design": {"dopant": "Ce", "codopant": "Ta", "share": 25}, "added_cations_1e14_per_cm2": {"Ce": 5.44, "Ta": 1.81}, "method": "Learned potentials made this structure. NEP89 quenched the two films, and PET-MAD relaxed them, and then, with every mass set to 25 u, melted the middle of the stack at 5000 K, held it at 3200 K for 4.5 ps, cooled it to 1400 K in 9 ps and then to 100 K, and relaxed it. r²SCAN at 500 eV (PAW, Γ point, dipole correction) then relaxed it for up to 12 steps, towards 0.12 eV/Å. Atoms tagged 0 stayed where the potentials put them, and those tagged 2 moved as one body. The undoped stacks' and crystalline oxides' values were calculated beforehand in the DFT code, with the same PAW files. A threshold shift is the vacuum step of a blank, which is the same stack with a layer of HfO₂, less this stack's.", "check_against_measurements": "This method missed its check: for six elements, differences between mean shifts were 0.32 V off, where 0.25 was allowed and predicting no change gives 0.44. That supports a large change's direction, and not its size. The other quantities are unchecked. No measured shift was compared for Ce.", "limits": "There is no silicon channel, gate metal or fixed charge, and the layer was put at the interface by hand. The potentials have no explicit long-range electrostatics. PET-MAD's energies favour large dipoles more than r²SCAN's do, so it probably exaggerates differences between layers. The slab's free faces can set its gap. The melt's height is fixed by an assumed volume for each oxide, which the added thickness mostly repeats.", "note": "This is one small glass. Its step scatters from glass to glass by 0.6 to 1.2 V, depending on the layer, so only the mean of many is a prediction. A state's shares are as the DFT code divides it among the atoms, and another division would give other shares.", "zero_of_the_shifts": "The blank only adds HfO₂ to HfO₂, which should shift nothing, yet its vacuum step lies 0.26 ± 0.05 V from that of the stack with no layer, for an unknown cause. So the zero of these shifts is unsure by about that much, and those from the blank were mostly more negative than the measured ones.", "threshold_shift_of_all_cells_V": {"mean": -0.373, "standard_error": 0.055, "cells": 120, "mean_from_the_stack_with_no_layer": -0.098}, "r2SCAN": {"vacuum_step_hafnia_less_silica_eV": -1.486, "slab_gap_eV": 1.426, "highest_filled_state_shares": {"O": 0.94, "Si": 0.02, "Hf": 0.02, "Ce": 0.01, "Ta": 0.0}, "lowest_empty_state_shares": {"O": 0.04, "Si": 0.0, "Hf": 0.0, "Ce": 0.96, "Ta": 0.0}, "threshold_shift_V": -0.154, "largest_force_left_eV_per_angstrom": 0.086, "dopants": {"Ce": {"effective_coordination_number": 5.39, "oxygen_bond_angstrom": 2.26, "share_of_its_oxygens_on_Si": 0.33, "share_of_its_oxygens_on_Hf": 0.62}, "Ta": {"effective_coordination_number": 4.43, "oxygen_bond_angstrom": 1.918, "share_of_its_oxygens_on_Si": 0.0, "share_of_its_oxygens_on_Hf": 1.0}}, "Si_O_Si_bridges": 40, "oxygens_on_one_Si": 16, "O_O_bonds": 0}, "HSE06_on_that_structure": {"vacuum_step_hafnia_less_silica_eV": -1.633, "slab_gap_eV": 2.837}, "structure_from_the_learned_potentials": {"cell_angstrom": [10.5, 10.5, 30.0], "elements": "O O Si O Si O Si O O O O Si O Si O O Si O O O O O O Si O O O O Si O O O Si Si Si O O Si O O Si O Si O O Si Si O O Si O Si Si O Si Si O O O O O O O O O O O Si O O Si Si O O Hf Hf O O O Hf Hf O O O O Hf Hf O Hf O Hf Hf O O O O O O O Hf Hf O O O O O O O O O Hf Hf O O O Hf Hf O O Hf O Hf O O O O Hf O Hf Hf O Hf Hf O O O O O Hf O Hf O O O O O O O Ce O O O O Ce O O O O O Ce O Ta Ce O Ce Ta Ce O O", "tags": "0000110011101101010100000011000010000101101100111010111101000110010010101112212211121221222121112122111121111221121212222122211122211222121212211111111111111111111111111", "positions_angstrom": [[2.664, 7.051, 7.714], [5.564, 3.476, 8.185], [6.219, 0.589, 7.215], [2.446, 10.055, 9.125], [1.02, 6.97, 19.475], [6.935, 10.395, 10.695], [6.163, 3.412, 6.685], [1.375, 8.033, 5.681], [9.264, 9.712, 12.512], [5.301, 6.748, 12.401], [2.517, 6.628, 12.448], [8.824, 4.387, 7.503], [6.556, 6.91, 10.221], [5.578, 2.646, 11.603], [7.292, 1.156, 8.327], [0.115, 4.303, 16.604], [5.41, 6.345, 6.191], [3.97, 6.949, 10.113], [6.736, 7.254, 5.882], [0.085, 10.141, 10.233], [0.376, 8.959, 7.933], [8.032, 5.595, 8.183], [9.531, 3.603, 8.743], [0.558, 3.048, 8.765], [3.46, 4.846, 8.764], [6.916, 9.828, 6.481], [5.747, 3.721, 12.762], [6.793, 2.555, 10.535], [0.179, 8.973, 6.334], [4.008, 6.889, 5.497], [3.392, 2.081, 8.786], [5.607, 4.732, 5.868], [0.642, 5.932, 16.535], [7.649, 8.38, 6.673], [3.836, 6.4, 8.641], [9.908, 4.815, 6.362], [5.872, 1.86, 6.218], [9.89, 0.305, 11.523], [5.21, 6.528, 7.79], [1.402, 8.055, 10.526], [0.813, 2.907, 11.901], [7.77, 8.082, 8.283], [5.223, 7.493, 10.979], [9.049, 6.542, 10.259], [9.162, 8.438, 6.035], [3.307, 0.58, 8.163], [7.846, 6.807, 9.237], [10.419, 6.84, 12.443], [2.123, 3.507, 12.622], [0.934, 4.253, 6.257], [5.204, 3.698, 20.929], [4.21, 3.451, 9.049], [7.527, 1.213, 9.968], [5.497, 3.446, 16.309], [1.079, 9.229, 9.418], [5.843, 10.141, 11.891], [0.987, 2.714, 5.635], [4.425, 3.424, 10.67], [1.383, 4.032, 7.786], [1.86, 5.415, 5.624], [4.829, 0.07, 7.911], [1.082, 3.01, 10.27], [8.974, 1.366, 10.645], [2.594, 0.757, 6.708], [7.766, 3.491, 6.703], [9.997, 3.848, 12.232], [0.278, 0.039, 5.828], [2.464, 6.873, 6.094], [5.167, 1.134, 12.076], [0.528, 1.597, 8.017], [1.327, 7.646, 12.126], [1.073, 1.298, 6.487], [7.614, 7.247, 20.254], [9.788, 9.494, 18.677], [8.541, 5.525, 20.309], [2.461, 8.899, 24.082], [0.99, 8.902, 22.688], [2.258, 5.878, 16.389], [8.961, 8.91, 22.481], [2.462, 1.898, 24.081], [1.149, 10.259, 18.508], [2.492, 0.35, 20.173], [7.984, 1.955, 15.781], [1.315, 0.151, 24.503], [7.273, 8.487, 16.013], [2.462, 5.396, 24.079], [10.378, 3.649, 22.966], [8.13, 5.239, 18.43], [7.715, 5.401, 24.066], [3.76, 7.148, 24.452], [5.124, 7.15, 22.976], [3.821, 9.418, 16.588], [3.758, 0.149, 24.457], [7.818, 3.416, 20.515], [4.757, 5.6, 18.464], [3.179, 9.866, 14.795], [8.961, 1.9, 22.484], [0.21, 0.752, 16.894], [0.993, 5.398, 22.683], [5.122, 0.15, 22.979], [3.946, 5.296, 20.267], [4.61, 7.205, 20.831], [1.777, 8.446, 19.582], [4.464, 5.535, 14.544], [3.707, 8.904, 22.496], [5.079, 0.18, 20.892], [10.239, 6.888, 20.573], [7.738, 0.579, 20.493], [9.777, 9.643, 15.226], [6.237, 8.901, 22.683], [5.126, 3.649, 22.976], [4.167, 5.261, 16.49], [0.098, 3.374, 20.888], [6.239, 1.898, 22.689], [2.859, 3.376, 20.163], [10.38, 7.15, 22.965], [1.239, 2.578, 16.75], [9.012, 7.153, 24.434], [6.569, 0.148, 24.501], [7.714, 8.901, 24.068], [8.965, 5.402, 22.481], [3.791, 9.102, 20.32], [1.314, 3.65, 24.503], [9.01, 0.153, 24.444], [3.711, 1.897, 22.495], [4.632, 7.584, 16.288], [9.636, 8.117, 13.935], [5.519, 2.08, 18.647], [7.716, 1.899, 24.072], [10.376, 0.153, 22.969], [3.759, 3.645, 24.452], [8.485, 9.192, 20.153], [9.245, 1.983, 20.105], [6.239, 5.401, 22.682], [6.57, 3.653, 24.497], [1.317, 7.147, 24.497], [5.259, 0.419, 16.355], [9.01, 3.651, 24.437], [1.283, 10.297, 15.052], [3.711, 5.396, 22.496], [6.182, 1.955, 20.466], [0.993, 1.901, 22.687], [6.571, 7.152, 24.496], [4.504, 8.946, 18.542], [0.797, 1.923, 18.963], [0.345, 6.596, 18.047], [10.367, 0.37, 20.866], [7.293, 9.262, 18.558], [3.754, 4.94, 12.698], [3.097, 3.415, 16.904], [4.897, 9.06, 11.099], [1.508, 1.779, 15.016], [1.108, 8.787, 13.329], [8.731, 5.445, 12.021], [2.913, 0.935, 17.504], [2.126, 5.903, 19.904], [8.046, 6.831, 13.553], [6.254, 9.39, 13.254], [1.783, 9.224, 16.87], [6.079, 7.512, 14.456], [0.447, 1.343, 12.272], [1.757, 2.073, 20.634], [6.459, 7.328, 17.888], [6.51, 5.847, 16.326], [7.774, 3.692, 16.813], [4.548, 1.971, 17.088], [8.443, 0.038, 16.774], [10.349, 6.78, 15.402], [8.539, 2.001, 18.236]]}, "structure_after_r2SCAN": {"cell_angstrom": [10.5, 10.5, 30.0], "elements": "O O Si O Si O Si O O O O Si O Si O O Si O O O O O O Si O O O O Si O O O Si Si Si O O Si O O Si O Si O O Si Si O O Si O Si Si O Si Si O O O O O O O O O O O Si O O Si Si O O Hf Hf O O O Hf Hf O O O O Hf Hf O Hf O Hf Hf O O O O O O O Hf Hf O O O O O O O O O Hf Hf O O O Hf Hf O O Hf O Hf O O O O Hf O Hf Hf O Hf Hf O O O O O Hf O Hf O O O O O O O Ce O O O O Ce O O O O O Ce O Ta Ce O Ce Ta Ce O O", "tags": "0000110011101101010100000011000010000101101100111010111101000110010010101112212211121221222121112122111121111221121212222122211122211222121212211111111111111111111111111", "positions_angstrom": [[2.664, 7.051, 7.714], [5.564, 3.476, 8.185], [6.219, 0.589, 7.215], [2.446, 10.055, 9.125], [1.134, 7.778, 19.399], [6.982, 10.468, 10.679], [6.163, 3.412, 6.685], [1.375, 8.033, 5.681], [9.184, 9.918, 12.433], [5.484, 6.757, 12.358], [2.608, 6.882, 12.497], [8.824, 4.387, 7.503], [6.705, 6.835, 10.238], [5.47, 2.648, 11.604], [7.292, 1.156, 8.327], [0.194, 4.974, 16.607], [5.41, 6.345, 6.191], [4.063, 6.876, 10.136], [6.736, 7.254, 5.882], [0.148, 10.234, 10.257], [0.376, 8.959, 7.933], [8.032, 5.595, 8.183], [9.531, 3.603, 8.743], [0.558, 3.048, 8.765], [3.46, 4.846, 8.764], [6.916, 9.828, 6.481], [5.535, 3.621, 12.865], [6.754, 2.587, 10.603], [0.179, 8.973, 6.334], [4.008, 6.889, 5.497], [3.392, 2.081, 8.786], [5.607, 4.732, 5.868], [0.719, 6.579, 16.579], [7.649, 8.38, 6.673], [3.836, 6.4, 8.641], [9.908, 4.815, 6.362], [5.872, 1.86, 6.218], [9.902, 0.467, 11.469], [5.21, 6.528, 7.79], [1.41, 8.084, 10.479], [0.796, 3.061, 11.885], [7.77, 8.082, 8.283], [5.352, 7.454, 10.926], [9.225, 6.665, 10.172], [9.162, 8.438, 6.035], [3.307, 0.58, 8.163], [7.956, 6.818, 9.208], [10.488, 7.036, 12.484], [2.116, 3.708, 12.526], [0.934, 4.253, 6.257], [5.322, 4.521, 20.724], [4.21, 3.451, 9.049], [7.528, 1.303, 9.956], [5.642, 4.101, 16.359], [1.068, 9.269, 9.403], [5.813, 10.202, 11.774], [0.987, 2.714, 5.635], [4.407, 3.494, 10.66], [1.383, 4.032, 7.786], [1.86, 5.415, 5.624], [4.829, 0.07, 7.911], [1.079, 3.01, 10.267], [9.006, 1.495, 10.557], [2.594, 0.757, 6.708], [7.766, 3.491, 6.703], [10.0, 4.026, 12.184], [0.278, 0.039, 5.828], [2.464, 6.873, 6.094], [4.995, 1.115, 11.88], [0.528, 1.597, 8.017], [1.394, 7.84, 12.109], [1.073, 1.298, 6.487], [7.758, 8.022, 20.052], [9.857, 10.246, 18.581], [8.722, 6.317, 20.09], [2.584, 9.754, 23.886], [1.114, 9.757, 22.492], [2.329, 6.586, 16.473], [9.085, 9.766, 22.285], [2.586, 2.752, 23.885], [1.221, 11.001, 18.346], [2.619, 1.167, 19.954], [8.097, 2.605, 15.631], [1.439, 1.006, 24.306], [7.365, 9.047, 16.009], [2.585, 6.25, 23.883], [10.502, 4.504, 22.77], [8.182, 6.053, 18.228], [7.839, 6.256, 23.87], [3.883, 8.003, 24.255], [5.248, 8.005, 22.78], [3.827, 10.051, 16.308], [3.882, 1.004, 24.261], [7.953, 4.281, 20.323], [4.893, 6.384, 18.332], [3.1, 10.566, 14.561], [9.085, 2.755, 22.288], [0.198, 1.426, 16.731], [1.117, 6.253, 22.487], [5.246, 1.005, 22.782], [4.071, 6.121, 20.122], [4.761, 8.052, 20.619], [1.884, 9.248, 19.418], [4.452, 5.934, 14.497], [3.831, 9.759, 22.3], [5.216, 0.982, 20.71], [10.378, 7.76, 20.496], [7.876, 1.415, 20.356], [9.801, 10.202, 15.056], [6.36, 9.756, 22.486], [5.249, 4.504, 22.779], [4.212, 5.907, 16.439], [0.21, 4.228, 20.682], [6.363, 2.753, 22.493], [2.95, 4.186, 19.938], [10.504, 8.005, 22.768], [1.299, 3.24, 16.617], [9.136, 8.008, 24.238], [6.692, 1.003, 24.304], [7.838, 9.756, 23.871], [9.088, 6.257, 22.285], [3.935, 9.942, 20.109], [1.438, 4.505, 24.306], [9.134, 1.008, 24.248], [3.835, 2.752, 22.299], [4.659, 8.226, 16.061], [9.717, 8.532, 13.9], [5.418, 2.615, 18.557], [7.84, 2.754, 23.876], [10.5, 1.008, 22.773], [3.883, 4.5, 24.255], [8.536, 9.99, 20.013], [9.356, 2.814, 19.939], [6.363, 6.256, 22.485], [6.693, 4.508, 24.301], [1.441, 8.002, 24.301], [5.254, 1.088, 16.117], [9.133, 4.506, 24.241], [1.226, 11.004, 14.864], [3.834, 6.251, 22.299], [6.292, 2.769, 20.274], [1.116, 2.756, 22.49], [6.694, 8.007, 24.299], [4.536, 9.729, 18.291], [0.861, 2.708, 18.759], [0.362, 7.278, 18.054], [10.553, 1.26, 20.688], [7.335, 10.099, 18.433], [3.772, 5.087, 12.682], [3.174, 4.076, 16.627], [5.011, 9.016, 10.991], [1.432, 2.48, 14.85], [1.126, 9.084, 13.174], [8.83, 5.75, 12.032], [2.871, 1.671, 17.286], [2.249, 6.723, 19.808], [8.161, 7.159, 13.564], [6.216, 9.609, 13.21], [1.815, 9.932, 16.701], [6.11, 7.759, 14.357], [0.416, 1.493, 12.335], [1.859, 2.874, 20.436], [6.557, 8.111, 17.747], [6.557, 6.463, 16.13], [7.863, 4.415, 16.696], [4.576, 2.607, 16.93], [8.481, 0.699, 16.595], [10.422, 7.367, 15.427], [8.52, 2.819, 18.106]]}, "run_times": ["melt and quench of 2 cells with the learned potential PET-MAD, 64 runs (169 atoms): 2,068 to 5,326 s each on 4 vCPUs (AMD EPYC, Intel Xeon).", "r²SCAN relaxation, 127 runs (169 atoms): 461 to 5,617 s each on 16 vCPUs (AMD EPYC, Intel Xeon).", "HSE06 single point, 4 runs (169 atoms): 771 to 1,297 s each on 16 vCPUs (AMD EPYC, Intel Xeon)."]}